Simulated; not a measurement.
{"formula": "PrLuSe3", "space_group": "Cmcm", "property": "effective masses", "method": {"name": "r²SCAN+rVV10 without spin–orbit coupling or phonons, as the bare bands' conductivity masses, averaged over each edge's carriers at 300 K", "program": "Our DFT code and BoltzTraP2 26.3.1", "known_error": "We have no test with 4f electrons in the core, and in our tests against HSE06 with spin–orbit coupling, r²SCAN's mean masses were 8% off for the electrons of 12 semiconductors and 13% off for the holes of nine, which were mostly too light."}, "notes": ["A carrier's mass is the harmonic mean over directions.", "The distance to the next band is the least at one k-point, among the states within 0.1 eV of the edge.", "Real 4f levels, which are left out, can lie within the gap, and then take the place of a band edge.", "Coordinates of k are in the reciprocal axes of the conventional cell.", "The remaining notes are on the crystal's structure and ground state.", "Pr is calculated as trivalent, with its 4f electrons held in the core, so their moment and levels are left out. Its PAW file is pslibrary's, regenerated with an added f projector that was set by agreement with VASP."], "caution": "The crystal's structure or ground state is in some doubt; see the notes after the results.", "values": {"electron_mass_mₑ": 0.54, "electron_masses_by_direction_mₑ": {"along a": 0.38, "along c": 0.62, "along b": 0.78}, "electron_density_of_states_mass_mₑ": 0.58, "effective_density_of_conduction_states_at_300_K_per_cm3": 1.1e+19, "conduction_bottom_at": "zone-boundary point k = (0, 1, 0)", "distance_to_the_next_conduction_band_eV": 0.75, "hole_mass_mₑ": 0.6, "hole_masses_by_direction_mₑ": {"along c": 0.31, "along b": 1.1, "along a": 1.2}, "hole_density_of_states_mass_mₑ": 0.69, "effective_density_of_valence_states_at_300_K_per_cm3": 1.4e+19, "valence_top_at": "Γ", "distance_to_the_next_valence_band_eV": 0.21}, "structure": {"cell": {"a": 4.02, "b": 13.026, "c": 9.926}, "sites": [["Pr", "4c", 0, 0.2522, 0.25], ["Lu", "4a", 0, 0, 0], ["Se", "4c", 0, 0.9163, 0.25], ["Se", "8f", 0, 0.3573, 0.5613]], "relaxed_in": "r²SCAN+rVV10", "starting_structure": "a measured one from the Crystallography Open Database"}, "ground_state": {"method": "r²SCAN+rVV10", "program": "our DFT code", "energy_above_hull_meV_per_atom": 0, "magnetic_order_without_4f_moments": "none"}, "notes_on_the_results": {"notes": ["The remaining notes are on the crystal's structure and ground state.", "Learned potentials relaxed some other structures of this formula and put them higher, and DFT didn't calculate them, so one may still be lower.", "At its size, the gap in r²SCAN+rVV10 is typically 20 to 40% too narrow, by our tests, and can be under half the real one."]}, "run_times": {"this_property": ["Our DFT code, r²SCAN+rVV10 single point with band energies, 6 runs (10 atoms, 96 k-points): from 11 s (bands at 52 k-points) to 19 s (bands at 216 k-points) on 16 vCPUs (AMD EPYC), summing to 89 s.", "BoltzTraP2, band interpolation and Boltzmann transport (10 atoms, 5 bands, 420 irreducible k-points): 17 s on 4 vCPUs (AMD EPYC).", "Together these used 25 vCPU-minutes."]}}